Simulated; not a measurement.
{"formula": "LuMnGe2", "space_group": "Cmmm", "property": "orbital make-up of the electronic states", "method": {"name": "r²SCAN, with Löwdin's projections of the states", "program": "our DFT code", "known_error": "In our tests on 61 crystals, our DFT code and VASP agreed within 0.05 eV on a centre and 1 point on a share nine times in ten, but another choice of orbitals often changes a share by 10 to 60% of itself, and typically moves a centre by 0.1 eV, or by 0.3 for an early metal's d and 0.7 for a metal's p."}, "notes": ["Our DFT code projects the states on free atoms' orbitals, made orthogonal by Löwdin's method, and our own script averages over energy, so counts and shares are approximate.", "A shell's centre is the mean energy of the middle 80% of its filled states, over all its element's atoms, and its marks are the means around their 10% and 90% points. Its count includes its share of the bonds, so a formally empty shell has one too.", "Energies are from the Fermi level, and states are counted down to −12 eV, or −17 for Lu 5d, Ge 4s and Ge 4p. A shell may have gaps between its marks, so its centre is a mean and needn't be a level. Weight in a distant band can pull a mark far out, and the centre too.", "Densities of states are of both spins, and are converged to about 5%, except beside narrow peaks and in dips. Those at the Fermi level are averaged over about 0.1 eV, so beside a steep edge they take in its tail.", "The rest of the states lies in shells that aren't named, such as most elements' outer s, or in no orbital, as between the atoms. Most metals' empty p shells aren't projected on, so their neighbours' counts and shares take in part of that weight.", "The d shell of Lu is wide enough to take in part of the neighbours' states, so its weight in the filled states and at the Fermi level can be too high.", "r²SCAN puts Lu's filled 4f levels too high, so their centre is too shallow.", "These states are calculated without spin–orbit coupling, which would split Lu 4f.", "The remaining notes are on the crystal's structure and ground state.", "r²SCAN can give a metal moments that are too large, or that the real one lacks, and can choose the wrong order."], "caution": "The crystal's structure or ground state is in some doubt; see the notes after the results.", "values": {"filled_shells": {"Lu 5d": {"electrons_per_atom": 2.3, "centre_eV": -3.0, "lower_mark_eV": -8.8, "upper_mark_eV": -0.5}, "Lu 4f": {"electrons_per_atom": 14.0, "centre_eV": -4.89, "lower_mark_eV": -5.0, "upper_mark_eV": -4.8}, "Mn 3d": {"electrons_per_atom": 5.6, "centre_eV": -2.89, "lower_mark_eV": -4.4, "upper_mark_eV": -0.9}, "Ge 4s": {"electrons_per_atom": 1.4, "centre_eV": -8.78, "lower_mark_eV": -11.0, "upper_mark_eV": -4.3}, "Ge 4p": {"electrons_per_atom": 3.0, "centre_eV": -3.08, "lower_mark_eV": -6.7, "upper_mark_eV": -0.9}}, "states_at_the_fermi_level_per_eV_per_atom": 0.34, "mean_states_per_eV_per_atom_in_ranges_from_the_fermi_level": {"−1.5 to 0 eV": 0.53, "−0.3 to 0 eV": 0.46, "0 to 0.3 eV": 0.35, "0 to 1.5 eV": 0.5}, "shares_at_the_fermi_level_percent": {"Mn 3d": 37, "Ge 4p": 28, "Lu 5d": 26, "Ge 4s": 3, "the rest": 5}, "states_at_the_fermi_level_per_eV_per_atom_of_its_element": {"Lu 5d": 0.36, "Lu 4f": 0.002, "Mn 3d": 0.5, "Ge 4s": 0.021, "Ge 4p": 0.19}}, "structure": {"cell": {"a": 5.64, "b": 18.778, "c": 8.094}, "sites": [["Lu", "4i", 0, 0.1385, 0], ["Lu", "8n", 0, 0.4044, 0.2496], ["Mn", "4k", 0, 0, 0.2564], ["Mn", "8m", 0.25, 0.25, 0.2479], ["Ge", "4g", 0.2663, 0, 0], ["Ge", "4h", 0.2822, 0, 0.5], ["Ge", "4i", 0, 0.2982, 0], ["Ge", "4j", 0, 0.2893, 0.5], ["Ge", "8n", 0, 0.1397, 0.347]], "relaxed_in": "r²SCAN", "starting_structure": "a calculated one from the Materials Project"}, "ground_state": {"method": "r²SCAN", "program": "our DFT code", "energy_above_hull_meV_per_atom": 0, "magnetic_order": "antiferromagnetic"}, "notes_on_the_results": {"notes": ["Within 1.5 eV of the Fermi level the density of states, per eV and atom and averaged over about 0.1 eV, is highest (0.73) at the lower end of that range. Within 1.5 eV of the Fermi level it is lowest (0.34) at +0.05 eV.", "The remaining notes are on the crystal's structure and ground state.", "Against the structure on which the magnetic orders were first compared, the lowest one's relaxation strains the crystal by up to 1.5% and shifts atoms by up to 0.10 Å."]}, "run_times": {"this_property": ["Our DFT code, r²SCAN single point with density of states (48 atoms, 147 k-points, 576-point k-mesh for the density of states, spin-polarised): 37 min on 16 vCPUs (Intel Xeon)."]}}